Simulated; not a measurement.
{"formula": "La2Cu7Zn3", "space_group": "P2/m", "property": "orbital make-up of the electronic states", "method": {"name": "r²SCAN, with Löwdin's projections of the states", "program": "our DFT code", "known_error": "In our tests on 61 crystals, our DFT code and VASP agreed within 0.05 eV on a centre and 1 point on a share nine times in ten, but another choice of orbitals often changes a share by 10 to 60% of itself, and typically moves a centre by 0.1 eV, or by 0.3 for an early metal's d and 0.7 for a metal's p."}, "notes": ["Our DFT code projects the states on free atoms' orbitals, made orthogonal by Löwdin's method, and our own script averages over energy, so counts and shares are approximate.", "A shell's centre is the mean energy of the middle 80% of its filled states, over all its element's atoms, and its marks are the means around their 10% and 90% points. Its count includes its share of the bonds, so a formally empty shell has one too.", "In our tests against measurement (in arXiv:1505.05245 and arXiv:2007.11150), r²SCAN put the d states of Zn and Cd 1.6 to 3.2 eV too high.", "Energies are from the Fermi level, and states are counted down to −12 eV, or −17 for La 5d and Zn 3d. A shell may have gaps between its marks, so its centre is a mean and needn't be a level. Weight in a distant band can pull a mark far out, and the centre too.", "Densities of states are of both spins, and are converged to about 5%, except beside narrow peaks and in dips. Those at the Fermi level are averaged over about 0.1 eV, so beside a steep edge they take in its tail.", "The rest of the states lies in shells that aren't named, such as most elements' outer s, or in no orbital, as between the atoms. Most metals' empty p shells aren't projected on, so their neighbours' counts and shares take in part of that weight.", "The d shell of La is wide enough to take in part of the neighbours' states, so its weight in the filled states and at the Fermi level can be too high.", "The f shell of La is empty in the free atom, so its count is mixed in from other states, and its weight in the filled states and at the Fermi level depends much on the projection."], "values": {"filled_shells": {"La 5d": {"electrons_per_atom": 2.7, "centre_eV": -2.3, "lower_mark_eV": -5.9, "upper_mark_eV": -0.2}, "La 4f": {"electrons_per_atom": 0.2, "centre_eV": -2.22, "lower_mark_eV": -4.7, "upper_mark_eV": -0.2}, "Cu 3d": {"electrons_per_atom": 9.8, "centre_eV": -3.08, "lower_mark_eV": -4.0, "upper_mark_eV": -2.2}, "Zn 3d": {"electrons_per_atom": 10.0, "centre_eV": -7.38, "lower_mark_eV": -7.7, "upper_mark_eV": -7.0}}, "states_at_the_fermi_level_per_eV_per_atom": 0.55, "mean_states_per_eV_per_atom_in_ranges_from_the_fermi_level": {"−1.5 to 0 eV": 0.45, "−0.3 to 0 eV": 0.61, "0 to 0.3 eV": 0.5, "0 to 1.5 eV": 0.45}, "shares_at_the_fermi_level_percent": {"La 5d": 45, "Cu 3d": 14, "La 4f": 3, "Zn 3d": 1, "the rest": 38}, "states_at_the_fermi_level_per_eV_per_atom_of_its_element": {"La 5d": 1.48, "La 4f": 0.094, "Cu 3d": 0.13, "Zn 3d": 0.013}}, "structure": {"cell": {"a": 5.236, "b": 4.104, "c": 9.074, "beta": 90.28}, "sites": [["La", "2m", 0.2505, 0, 0.2475], ["Cu", "1b", 0, 0.5, 0], ["Cu", "1e", 0.5, 0.5, 0], ["Cu", "1f", 0, 0.5, 0.5], ["Cu", "2m", 0.2437, 0, 0.5813], ["Cu", "2m", 0.2504, 0, 0.9201], ["Zn", "1h", 0.5, 0.5, 0.5], ["Zn", "2n", 0.2464, 0.5, 0.7534]], "relaxed_in": "r²SCAN", "starting_structure": "a guess, made by putting other elements into another crystal's structure, and relaxing or resizing it with learned potentials"}, "ground_state": {"method": "r²SCAN", "program": "our DFT code", "energy_above_hull_meV_per_atom": 2, "magnetic_order": "none"}, "notes_on_the_results": {"notes": ["Within 1.5 eV of the Fermi level the density of states, per eV and atom and averaged over about 0.1 eV, is highest (0.63) at −0.25 eV. Within 1.5 eV of the Fermi level it is lowest (0.30) at −1.30 eV."]}, "run_times": {"this_property": ["Our DFT code, r²SCAN single point with density of states (12 atoms, 252 k-points, 1,664-point k-mesh for the density of states): 74 s on 16 vCPUs (AMD EPYC)."]}}